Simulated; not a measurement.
{"formula": "TaVRh2", "space_group": "P4/mmm", "property": "magnetic ordering temperature, exchange couplings and magnons", "method": {"name": "r²SCAN linear response, with a classical Monte Carlo", "program": "The DFT code and UppASD 6.0.2"}, "notes": ["The spins are turned slightly, with all the electrons free to relax, and the energy is mapped on E = −Σ J e·e over pairs of unit vectors, so a positive J favours parallel spins.", "The Curie–Weiss temperature is much rougher than an ordering temperature, and can have the wrong sign where couplings compete.", "A coupling's neighbours are the number of such pairs that an atom of its first site has, on average.", "The values leave out spin–orbit coupling.", "The remaining notes are on the crystal's structure and ground state.", "r²SCAN can give a metal moments that are too large, or that the real one lacks, and can choose the wrong order."], "caution": "Some of these results are doubtful; see the notes after them.", "structure": {"cell": {"a": 3.985, "c": 3.711}, "sites": [["Ta", "1a", 0, 0, 0], ["V", "1c", 0.5, 0.5, 0], ["Rh", "2e", 0, 0.5, 0.5]], "relaxed_in": "r²SCAN", "starting_structure": "a calculated one from the Alexandria database"}, "values": {"neel_temperature_K": 352, "mean_field_temperature_K": 461, "curie_weiss_temperature_K": -427, "model_keeps_the_order": true, "magnon_bandwidth_meV": 150, "fastest_magnon_speed_km_per_s": 82, "mean_spins_with_what_they_induce_μB": {"V": 1.88}, "chief_couplings": [{"pair": "V–V", "distance_Å": 3.71, "neighbours": 2, "spins": "opposed", "J_meV": -9.3}, {"pair": "V–V", "distance_Å": 3.98, "neighbours": 2, "spins": "opposed", "J_meV": -7.7}, {"pair": "V–V", "distance_Å": 3.98, "neighbours": 2, "spins": "parallel", "J_meV": -2.3}, {"pair": "V–V", "distance_Å": 5.44, "neighbours": 8, "spins": "half opposed", "J_meV": 1.3}, {"pair": "V–V", "distance_Å": 5.64, "neighbours": 4, "spins": "opposed", "J_meV": -23.5}, {"pair": "V–V", "distance_Å": 6.75, "neighbours": 8, "spins": "parallel", "J_meV": 0.9}, {"pair": "V–V", "distance_Å": 7.97, "neighbours": 2, "spins": "parallel", "J_meV": -5.1}, {"pair": "V–V", "distance_Å": 7.97, "neighbours": 2, "spins": "parallel", "J_meV": -2.5}, {"pair": "V–V", "distance_Å": 11.27, "neighbours": 4, "spins": "parallel", "J_meV": 2.8}]}, "ground_state": {"method": "r²SCAN", "program": "dft", "energy_above_hull_meV_per_atom": 32, "magnetic_order": "antiferromagnetic"}, "notes_on_the_results": {"notes": ["In this calculation it is a metal.", "All of one atom's couplings add up to: V +114 meV. In such a sum each counts as positive where it favours this order. The model fades them out between 12 and 24 Å, and each sum is of the faded ones, though the chief couplings are given whole. Pairs that the crystal's symmetry relates have different couplings in this order, which no Heisenberg model on a rigid lattice would give. One cause may be that the order strains the cell, so that the pairs' lengths differ from those listed by up to 0.06 Å. The couplings are therefore averaged, and then add up to: V +119 meV. In the model, parallel spins lie 115 meV per spin above this order, with the structure held.", "In the model this order is stable against every small turn, so no spiral, canting or other order lies lower. That is for the averaged couplings. With those that were calculated, a small turn lowers this order's energy. But the DFT code, with all the couplings that its k-mesh gives and none faded out, warned that the order is unstable. So it is doubtful that the order holds, though the model keeps it.", "The magnons are from linear spin-wave theory without anisotropy. The long waves' speed in the slowest direction couldn't be settled. The higher magnons would be broadened by the electrons' spin flips.", "The response is on a k-mesh of 864 points, with a smearing of 0.1 eV.", "A metal's distant couplings converge slowly. In our test on 142 metals of up to 16 atoms, by the force theorem, a k-mesh 1.5 times as fine, with the couplings faded out by 36 Å, changed the mean-field temperature by a median 1%. It changed those stiffnesses and magnon speeds that we would give as values by a median 3%, and one in ten by over 14%, and it reversed the order's stability against small turns in 9 of the metals.", "The remaining notes are on the crystal's structure and ground state.", "In its magnetic order, a distortion strains the crystal by up to 0.8%, which is averaged out in the structure that is given."]}, "run_times": {"this_property": ["r²SCAN single point (8 atoms, 128 k-points, spin-polarised, light settings): 23 s on 4 vCPUs (Intel Xeon).", "r²SCAN single point with exchange couplings (8 atoms, 864 k-points, spin-polarised): 15 min on 8 vCPUs (Intel Xeon).", "UppASD, classical Heisenberg Monte Carlo temperature scan with the model's ground state and spin waves (2 spins and 978 couplings per cell, supercells of some thousands of spins): 5.5 min on 2 vCPUs (AMD EPYC).", "Together these used 2.2 vCPU-hours."]}}